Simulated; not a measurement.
{"title": "Dissociative adsorption, on bare W(110): N₂H₄ dissociates at a bond to H", "sort": "dissociative adsorption", "process": "Steps of this sort occur in chemical vapour and atomic layer deposition. These molecules and this surface are one of many combinations that were calculated for comparison, and need not be a working process.", "equation": "N₂H₄ → NHNH₂* + H*", "notation": "A star marks what is bound to the surface.", "surface": "bare W(110)", "molecules": ["N₂H₄, hydrazine"], "series": [{"series": "on several surfaces: N₂H₄ dissociates at a bond to H", "what_changes": "the surface", "here": "bare W(110)"}, {"series": "on bare W(110): HY dissociates at a bond to H", "what_changes": "the molecule HY", "here": "N₂H₄"}], "method": {"slab": "The slab was cut from the bulk crystal, with 4 atomic layers. The lowest 2 are held at the bulk's places. The cell has r²SCAN+rVV10's own lattice constants. For this record DFT relaxed all but the 32 held atoms of the slab's 64 (W₆₄), in a periodic cell of 10.95 by 10.95 Å at 109° (1.13 nm²) that is 22.5 Å high.", "dft": "Plane-wave PAW DFT in our DFT code, with a cutoff of 510 eV (around which the plane waves fade out), a 3×3 mesh of k-points centred on Γ, Gaussian smearing of 0.2 eV and a dipole correction. Each gas is one molecule in a box, at the same cutoff. Structures were converged on r²SCAN+rVV10's own forces, to 0.03 eV/Å unless a doubt says otherwise, by our optimiser, in which a learned potential only chooses the next point. Each energy is then a single point with a search for lower electronic states, magnetic ones included. The values in rev-vdW-DF2 and RPBE are such single points on r²SCAN+rVV10's structures, and not those methods' own minima or saddles. RPBE has no dispersion term, so can put a state that dispersion binds, as it does a large adsorbed molecule, far too high.", "search": "Paths were searched with the potential PET-MAD (PET-MAD-S 1.6, learned from r²SCAN without spin), with D3(BJ) added. From 3 choices of reacting atoms it relaxed 224 poses with the bonds half made, tried to climb from 32 of them to saddles, and drove the bonds from 20 other starts, and found 52 paths, repeats included. The choices were of these sorts: over one W atom; with the molecule's H brought to a W atom bonded to ten W, and its N to a W atom bonded to ten W. A second learned potential made 163 further searches for saddles and relaxed 200 poses of the adsorbed gas. The path that is given began as the second potential's proposal. 7 of the lowest paths were then tried in DFT. The record gives one that runs downhill from the gas if there is one, and otherwise the lowest, preferring those without side reactions. Each saddle has a negative curvature in DFT, and was followed down on both sides. A lower path, or another reaction altogether, may exist. Any barrier between the gas and the path's start wasn't searched for in DFT.", "zero_point_terms": "They are harmonic, from the vibrations of 7 atoms at and around the reacting bonds, with all the others held. Each is for r²SCAN+rVV10's own states, and needn't suit a method whose value is between others.", "warnings": "The optimiser's points go through the program's interface for dynamics, which can warn of a trajectory's energy whenever the search jumps to an unrelated structure. A real change of electronic state at a given structure shows against its single point, and is then listed as a doubt."}, "known_errors": ["This sort of step missed our check against measurements. Against 10 barriers from the gas to the dissociation of H₂, CH₄ and NH₃ on elemental metals, derived from experiments, r²SCAN+rVV10 was off by 0.34 eV on average (55% of their mean size), and too low in 9. Of 24 differences over 0.3 eV between those cases, r²SCAN+rVV10 had the right sign in 24, and was off by 0.26 eV (35%) on average. Most of the references are for a rigid face, where ours relaxes. That of H₂ on Ru is on the way in from the gas, where ours is a later saddle. No precursor was checked.", "In 97 random steps of this kind, searched with one potential, a second search with twice the tries found a path more than 0.1 eV lower, or one with no barrier, in 16, where barriers averaged 0.9 eV. Three slower ones hadn't ended, and neither search can find a mechanism that wasn't among its routes.", "On our structures, mostly of non-metals, VASP's single points repeated 133 of r²SCAN+rVV10's barriers to 0.008 eV on average (1% of their mean size), and 159 reaction energies to 0.012 eV (1%). A finer k-mesh moved such values by under 0.01 eV on average (under 1%), and by 0.17 eV at most.", "Energies are electronic ones, extrapolated to no smearing, with no zero-point, thermal or entropy terms and no spin–orbit coupling. They hold for this slab and coverage, and the slab's size wasn't varied for this case."], "reacting_bonds": {"site_and_mechanism": "over one W atom", "bonds_to_break": ["H67–N65"], "pairs_that_the_search_drew_together": ["H67–W52", "N65–W52"]}, "outcome": "One saddle was found on the path.", "values": [{"quantity": "barrier", "definition": "The energy of the saddle less that of the path's start.", "eV": {"r²SCAN+rVV10": 0.6, "rev-vdW-DF2": 0.61, "RPBE": 0.71}, "agreement": "The slab's 2 methods with dispersion span 0.01 eV, or 2% of r²SCAN+rVV10's value.", "zero_point_term_to_add_eV": {"r²SCAN+rVV10": -0.18}}, {"quantity": "saddle's energy from the gas", "definition": "The energy of the saddle less that of the reactants apart. It's negative where the saddle lies below the gas's level.", "eV": {"r²SCAN+rVV10": -1.44, "rev-vdW-DF2": -1.23, "RPBE": -0.31}, "agreement": "The slab's 2 methods with dispersion agree on the sign, and span 0.21 eV, or 15% of r²SCAN+rVV10's value. RPBE, without dispersion, has the same sign as r²SCAN+rVV10.", "zero_point_term_to_add_eV": {"r²SCAN+rVV10": -0.1}}, {"quantity": "reverse barrier", "definition": "The energy of the saddle less that of the path's end.", "eV": {"r²SCAN+rVV10": 2.04, "rev-vdW-DF2": 1.91, "RPBE": 1.89}, "agreement": "The slab's 2 methods with dispersion span 0.13 eV, or 6% of r²SCAN+rVV10's value.", "zero_point_term_to_add_eV": {"r²SCAN+rVV10": -0.04}}, {"quantity": "adsorption energy", "definition": "The energy of the path's start less that of the reactants apart. It's negative where the gas binds, before it reacts. Only places near the reacting sites were searched.", "eV": {"r²SCAN+rVV10": -2.04, "rev-vdW-DF2": -1.84, "RPBE": -1.02}, "agreement": "The slab's 2 methods with dispersion agree on the sign, and span 0.20 eV, or 10% of r²SCAN+rVV10's value. RPBE, without dispersion, has the same sign as r²SCAN+rVV10.", "zero_point_term_to_add_eV": {"r²SCAN+rVV10": 0.09}}, {"quantity": "reaction energy", "definition": "The energy of the path's end less that of the reactants apart. It's negative where the step releases energy. The product is the minimum in which this path ends, and may not be the lowest.", "eV": {"r²SCAN+rVV10": -3.48, "rev-vdW-DF2": -3.14, "RPBE": -2.19}, "agreement": "The slab's 2 methods with dispersion agree on the sign, and span 0.34 eV, or 10% of r²SCAN+rVV10's value. RPBE, without dispersion, has the same sign as r²SCAN+rVV10.", "zero_point_term_to_add_eV": {"r²SCAN+rVV10": -0.06}}], "rate_constants": {"about": "log₁₀ of rates in s⁻¹ over one saddle at one site, by harmonic transition-state theory. Each takes its method's energies, and r²SCAN+rVV10's quantum vibrations of the atoms that the zero-point terms cover, with those under 50 cm⁻¹ raised to that. The spread is that of the methods with dispersion. It isn't the whole error, since tunnelling, other paths, anharmonic motion and the other atoms' entropy are left out. None is given where a barrier is too low for the theory, or from a molecule that the method binds by under 3kT. They haven't been checked against measurements, and aren't rates of growth or etching.", "tables": [{"of": "From the path's start over the saddle. The molecule can desorb instead, so this doesn't rank gases by how readily they react.", "rates": [{"celsius": 100, "log10_per_second": {"r²SCAN+rVV10": 7.0, "rev-vdW-DF2": 6.8, "RPBE": 5.4}, "spread_in_decades": 0.2}, {"celsius": 200, "log10_per_second": {"r²SCAN+rVV10": 8.2, "rev-vdW-DF2": 8.1, "RPBE": 7.0}, "spread_in_decades": 0.1}, {"celsius": 300, "log10_per_second": {"r²SCAN+rVV10": 9.0, "rev-vdW-DF2": 8.9, "RPBE": 8.0}, "spread_in_decades": 0.1}, {"celsius": 400, "log10_per_second": {"r²SCAN+rVV10": 9.6, "rev-vdW-DF2": 9.5, "RPBE": 8.7}, "spread_in_decades": 0.1}]}, {"of": "Backwards from the path's end over the saddle.", "rates": [{"celsius": 100, "log10_per_second": {"r²SCAN+rVV10": -14.0, "rev-vdW-DF2": -12.2, "RPBE": -11.9}, "spread_in_decades": 1.8}, {"celsius": 200, "log10_per_second": {"r²SCAN+rVV10": -8.1, "rev-vdW-DF2": -6.7, "RPBE": -6.5}, "spread_in_decades": 1.4}, {"celsius": 300, "log10_per_second": {"r²SCAN+rVV10": -4.3, "rev-vdW-DF2": -3.2, "RPBE": -3.0}, "spread_in_decades": 1.1}, {"celsius": 400, "log10_per_second": {"r²SCAN+rVV10": -1.7, "rev-vdW-DF2": -0.7, "RPBE": -0.5}, "spread_in_decades": 1.0}]}]}, "notes": ["A separate search over sites and conformers found no product of this equation alone that lies more than 0.05 eV below this path's."], "states": {"about": "All of these are r²SCAN+rVV10's, unless a key names another method. An atom's number is its place in the cell, and a bonded neighbour is any atom within about 1.3 times the sum of the covalent radii, which at a saddle can be a mere contact. Energies count from the surface before the step, with any arriving gas far away. An imaginary wavenumber is from DFT's curvature along a direction that the optimiser's model gave, so its size is a lower limit. Stiff vibrations are the harmonic ones above 1300 cm⁻¹, of the atoms around the reacting bonds alone. Where a molecule has no bound empty level, its LUMO is a state of its box. A d band's centre is taken from 10 eV below the Fermi level to 5 eV above. The dipole is the whole cell's, and is positive where its positive end is on top.", "in_order": [{"state": "the surface before the step", "is": "a minimum", "bonded_neighbours_Å": {"W52": "10 W at 2.68 to 3.16"}, "bader_charges_e": {"W52": -0.06}, "work_function_eV": 4.99, "d_band_centres_from_the_fermi_level_eV": {"W52": -0.2}, "dipole_e_Å": 0.06}, {"state": "the arriving gas", "is": "a molecule of N₂H₄", "lengths_Å": {"H67–N65": 1.02}, "stiff_vibrations_per_cm": [1305, 1338, 1673, 1686, 3441, 3453, 3547, 3556], "bonded_neighbours_Å": {"N65": "H68 1.01, H67 1.02, N66 1.43", "H67": "N65 1.02"}, "bader_charges_e": {"N65": -0.69, "H67": 0.33}, "homo_lumo_gap_eV": {"r²SCAN+rVV10": 5.77}}, {"state": "the path's start", "is": "a minimum", "energy_eV": -2.04, "lengths_Å": {"H67–N65": 1.02, "H67–W52": 3.0, "N65–W52": 3.38}, "stiff_vibrations_per_cm": [1371, 1580, 1591, 3369, 3378, 3464, 3469], "bonded_neighbours_Å": {"W52": "10 W at 2.63 to 3.21", "N65": "H67 1.02, H68 1.02, N66 1.46, W51 2.28", "H67": "N65 1.02"}, "bader_charges_e": {"W52": -0.12, "N65": -0.79, "H67": 0.41, "sum over the atoms from the gas": 0.06}, "work_function_eV": 3.75, "dipole_e_Å": 0.83, "other_bonds_since_the_reactants": "W51–N65 and W63–N66 formed"}, {"state": "the saddle", "is": "a saddle", "energy_eV": -1.44, "lengths_Å": {"H67–N65": 1.28, "H67–W52": 1.93, "N65–W52": 2.55}, "imaginary_wavenumber_per_cm": 1204, "stiff_vibrations_per_cm": [1304, 1580, 1639, 3355, 3382, 3480], "bonded_neighbours_Å": {"W52": "H67 1.93, N65 2.55, 10 W at 2.69 to 3.24", "N65": "H68 1.02, H67 1.28, N66 1.46, W51 2.22, W52 2.55", "H67": "N65 1.28, W52 1.93"}, "bader_charges_e": {"W52": -0.01, "N65": -0.8, "H67": 0.08, "sum over the atoms from the gas": -0.29}, "work_function_eV": 3.95, "dipole_e_Å": 0.7, "other_bonds_since_the_reactants": "W51–N65 and W63–N66 formed"}, {"state": "the path's end", "is": "a minimum", "energy_eV": -3.48, "lengths_Å": {"H67–N65": 2.89, "H67–W52": 1.91, "N65–W52": 2.22}, "stiff_vibrations_per_cm": [1346, 1597, 3368, 3435, 3463], "bonded_neighbours_Å": {"W52": "H67 1.91, N65 2.22, 10 W at 2.72 to 3.17", "N65": "H68 1.02, N66 1.46, W51 2.13, W52 2.22", "H67": "W52 1.91, W64 2.04, W49 2.06"}, "bader_charges_e": {"W52": 0.39, "N65": -0.91, "H67": -0.5, "sum over the atoms from the gas": -1.02}, "work_function_eV": 4.08, "dipole_e_Å": 0.62, "other_bonds_since_the_reactants": "W49–H67, W51–N65, W63–N66 and W64–H67 formed"}]}, "structures": {"about": "Positions in Å of the reacting groups and the atoms that hold them, with the vacuum along +z. The slab is periodic in its plane, so two bonded atoms may be printed a cell apart. The minima and saddles are r²SCAN+rVV10's.", "the path's start": "W49 3.64 5.17 12.64; W51 5.50 -0.02 12.72; W52 4.57 2.63 12.60; W63 2.71 0.02 12.72; W64 1.84 2.59 12.64; N65 4.82 0.16 14.89; N66 3.39 -0.15 14.89; H67 4.92 1.13 15.17; H68 5.32 -0.43 15.55; H69 2.89 0.44 15.55; H70 3.29 -1.13 15.18", "the saddle": "W49 3.64 5.16 12.65; W51 5.52 0.02 12.71; W52 4.56 2.60 12.65; W63 2.67 -0.03 12.68; W64 1.84 2.60 12.67; N65 4.60 0.90 14.54; N66 3.42 0.09 14.82; H67 3.87 1.92 14.32; H68 5.17 1.05 15.38; H69 2.80 0.55 15.49; H70 3.73 -0.81 15.18", "the path's end": "W49 3.64 5.15 12.66; W51 5.54 0.00 12.69; W52 4.56 2.56 12.73; W63 2.70 0.00 12.71; W64 1.78 2.62 12.65; N65 4.74 1.07 14.36; N66 3.47 0.48 14.77; H67 3.25 3.47 13.78; H68 5.34 1.25 15.16; H69 2.91 1.16 15.29; H70 3.65 -0.34 15.35"}, "run_times": ["search for the step's paths with the learned potential PET-MAD and D3(BJ) (70 atoms): 1,993 s on 16 vCPUs (AMD EPYC).", "first guesses at the step's saddles with the learned potential PET-MAD and D3(BJ) (70 atoms): 281 s on 16 vCPUs (AMD EPYC).", "searches for saddles and their ends with a learned potential, and not DFT, 3 runs (70 atoms): 15 to 97 s each on one shared H100.", "turning groups about their bonds, with no energies: 2 s on 4 vCPUs (AMD EPYC).", "relaxations with a learned potential, and not DFT, 2 runs (70 atoms): 27 to 43 s each on one shared H100.", "checks of the proposed structures with the learned potential PET-MAD and D3(BJ), 2 runs (70 atoms): 14 to 58 s each on 8 vCPUs (AMD EPYC, Intel Xeon).", "r²SCAN+rVV10 relaxation in our DFT code, with the learned potential PET-MAD choosing the steps, 9 runs (64 to 70 atoms): 97 to 236 s each on 16 vCPUs (AMD EPYC, Intel Xeon).", "r²SCAN+rVV10 single point in our DFT code, with a search for lower electronic states, 12 runs (64 to 70 atoms): 439 to 1,643 s each on 16 vCPUs (AMD EPYC, Intel Xeon).", "r²SCAN+rVV10 relaxation of a molecule in our DFT code, with the learned potential PET-MAD choosing the steps (6 atoms): 12 s on 8 vCPUs (AMD EPYC).", "r²SCAN+rVV10 single point of a molecule in our DFT code, with a search for lower electronic states (6 atoms): 12 s on 8 vCPUs (AMD EPYC).", "r²SCAN+rVV10 search for saddles and their ends in our DFT code, with the learned potential PET-MAD choosing the steps (70 atoms): 2,772 s on 16 vCPUs (AMD EPYC).", "search for the lowest product with the learned potential PET-MAD and D3(BJ) (70 atoms): 302 s on 16 vCPUs (AMD EPYC).", "rev-vdW-DF2 single point of a molecule in our DFT code, with a search for lower electronic states (6 atoms): 9 s on 8 vCPUs (AMD EPYC).", "RPBE single point of a molecule in our DFT code, with a search for lower electronic states (6 atoms): 5 s on 8 vCPUs (AMD EPYC).", "rev-vdW-DF2 single point in our DFT code, with a search for lower electronic states (64 atoms): 319 s on 16 vCPUs (AMD EPYC).", "RPBE single point in our DFT code, with a search for lower electronic states (64 atoms): 375 s on 16 vCPUs (AMD EPYC).", "rev-vdW-DF2 single points on 3 structures in our DFT code, with a search for lower electronic states (70 atoms): 1,435 s on 16 vCPUs (Intel Xeon).", "RPBE single points on 3 structures in our DFT code, with a search for lower electronic states (70 atoms): 1,100 s on 16 vCPUs (Intel Xeon).", "r²SCAN+rVV10 force constants by finite differences in our DFT code, 4 runs (64 to 70 atoms): 190 to 1,983 s each on 16 vCPUs (AMD EPYC, Intel Xeon).", "r²SCAN+rVV10 force constants by finite differences in our DFT code (6 atoms): 61 s on 8 vCPUs (AMD EPYC)."]}